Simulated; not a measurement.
{"formula": "LaPt4In6", "space_group": "I-42m", "property": "plasma frequency and Fermi velocity", "method": {"name": "r²SCAN", "program": "The DFT code and BoltzTraP2 26.3.1", "known_error": "In our tests on 28 metals, its plasma frequencies missed the measured ones by 13% in the median and were mostly too high, most of all in the magnets Fe and FeSn, at 1.7 and 2.6 times the measured."}, "notes": ["BoltzTraP2 interpolated the bands from 102 irreducible k-points. The sums over the Fermi surface are at 300 K, without spin–orbit coupling. The plasma frequency is Drude's, unscreened. All electrons are taken to have one mean free path λ, which isn't calculated. Correlations that make electrons heavier are left out."], "values": {"plasma_frequency_eV": 2.77, "rms_fermi_velocity_1e5_m_per_s": 6.2, "resistivity_times_mean_free_path_1e-16_ohm_m2": 40.2, "lowest_plasma_frequency_eV": 2.21, "highest_plasma_frequency_eV": 3.01, "resistivity_times_mean_free_path_along_best_axis_1e-16_ohm_m2": 34.7, "resistivity_times_mean_free_path_along_worst_axis_1e-16_ohm_m2": 58.8}, "structure": {"cell": {"a": 7.049, "c": 9.95}, "sites": [["La", "2a", 0, 0, 0], ["Pt", "8i", 0.1831, 0.1831, 0.4247], ["In", "4c", 0, 0.5, 0], ["In", "8i", 0.1701, 0.1701, 0.703]], "relaxed_in": "r²SCAN", "starting_structure": "a calculated one from the Alexandria database"}, "ground_state": {"method": "r²SCAN", "program": "dft", "energy_above_hull_meV_per_atom": 9, "magnetic_order": "none"}, "notes_on_the_results": {"notes": ["The plasma frequency is 3.01 eV in the ab plane and 2.21 along c, with a root mean square of 2.77. On their own k-mesh, these sums have 0.17 states per eV and atom at the Fermi level.", "The resistivity times λ is 34.7 × 10⁻¹⁶ Ω m² in the ab plane and 58.8 along c, with a harmonic mean of 40.2."]}, "run_times": {"this_property": ["r²SCAN single point with band energies (11 atoms, 192 k-points, bands at 40 k-points): 33 s on 4 vCPUs (AMD EPYC).", "r²SCAN single point with band energies, 2 runs (11 atoms, 192 k-points): 20 s (bands at 102 k-points) and 45 s (bands at 320 k-points) on 16 vCPUs (AMD EPYC).", "BoltzTraP2, band interpolation and Boltzmann transport, 2 runs (11 atoms, 5 bands): 5 s (40 irreducible k-points) and 6 s (102 irreducible k-points) on 4 vCPUs.", "Together these used 20 vCPU-minutes."]}}